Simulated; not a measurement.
{"formula": "C6H12N2O6P2Zn2", "space_group": "P2_1/c", "property": "refractive index and optical absorption", "method": {"name": "r²SCAN+rVV10 by independent particles, moved to HSE06's gap, without excitons, local fields, phonons or spin–orbit coupling", "program": "dft", "known_error": "In our tests on 54 crystals with direct gaps over 1.2 eV, it missed the refractive index measured below the gap by 3% on average, while Abbe numbers were about a quarter too high, and absorption near the edge was often only half the measured."}, "notes": ["The onsets share the error of HSE06's gap. In our tests on 19 crystals other than halides to which it gave over 6 eV, HSE06 missed the measured gap, mostly an edge of absorption, by 0.65 eV on average, and was usually too narrow.", "Coordinates of k are in the reciprocal axes of the conventional cell.", "The remaining notes are on the crystal's structure and ground state.", "The gap in r²SCAN+rVV10 is typically 20 to 30% too narrow, by our tests."], "structure": {"cell": {"a": 6.105, "b": 10.588, "c": 9.44, "beta": 118.27}, "sites": [["N", "4e", 0.0878, 0.1246, 0.0669], ["H", "4e", 0.0075, 0.2098, 0.6536], ["H", "4e", 0.0737, 0.6079, 0.6847], ["H", "4e", 0.099, 0.7082, 0.0567], ["H", "4e", 0.1254, 0.5946, 0.3152], ["H", "4e", 0.2552, 0.1217, 0.9162], ["H", "4e", 0.298, 0.5942, 0.5286], ["Zn", "4e", 0.4321, 0.1055, 0.2741], ["C", "4e", 0.0544, 0.2361, 0.5595], ["C", "4e", 0.0975, 0.0782, 0.9218], ["C", "4e", 0.1239, 0.5636, 0.4248], ["P", "4e", 0.3407, 0.1556, 0.5955], ["O", "4e", 0.3328, 0.1387, 0.4339], ["O", "4e", 0.3415, 0.0304, 0.6771], ["O", "4e", 0.4499, 0.7443, 0.792]], "relaxed_in": "r²SCAN+rVV10", "starting_structure": "a measured one from the Crystallography Open Database"}, "values": {"refractive_index_at_long_wavelengths": 1.66, "electronic_permittivity": 2.74, "refractive_index_at_589_nm": 1.67, "refractive_index_at_589_nm_by_polarisation": {"at 10° from a": 1.66, "nearly perpendicular to the ab plane": 1.67, "along b": 1.68}, "birefringence_at_long_wavelengths": 0.017, "birefringence_at_589_nm": 0.017, "abbe_number": 66, "onset_of_direct_absorption_at_1_per_μm_eV": 7.07, "onset_above_band_gap_eV": 0.01, "onset_of_direct_absorption_at_10_per_μm_eV": 7.26, "direct_absorption_at_589_nm_per_μm": 0, "efficiency_of_an_ideal_solar_cell_0.5_μm_thick_by_direct_absorption_percent": 0.0}, "ground_state": {"method": "r²SCAN+rVV10", "program": "dft", "energy_above_hull_meV_per_atom": 124, "magnetic_order": "none"}, "notes_on_the_results": {"notes": ["Every transition is moved up by 1.28 eV, which makes the least direct gap 7.07 eV, as in HSE06. That is also its band gap, to within 0.02 eV.", "The transition across r²SCAN+rVV10's least direct gap, at a point near k = (0.17, 0, 0.17), is weak: its Kane energy 2|p|²/m is 0.82 eV, as a mean over polarisations. The first transition at that point whose mean Kane energy is 1 eV or more lies 0.63 eV higher.", "Some polarisation reaches 1 per μm at 7.07 eV, and at 7.21 eV all of them do, a spread of 0.14 eV. The first polarisation lies at 53° from a and the last along b, 90° apart.", "Up to 14 eV, the mean ε₂, smoothed, has a peak of 1.3 at 7.9 eV."]}, "run_times": {"this_property": ["HSE06 single point with band energies (60 atoms, 12 k-points, bands at 10 k-points): 56 s on 16 vCPUs (AMD EPYC).", "r²SCAN+rVV10 single point with independent-particle optics, 2 runs (60 atoms, 36 k-points): 35 s (1 k-point for the optics, 101 empty bands) and 7.0 min (144 empty bands) on 16 vCPUs (AMD EPYC).", "Together these used 2.3 vCPU-hours."]}}